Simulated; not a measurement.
{"material": "amorphous W₄₈Zr₃₈Al₁₄", "nominal_atomic_percent": {"Al": 14.0, "W": 48.0, "Zr": 38.0}, "how_its_cells_were_made": "The learned potential PET-MAD-S 1.6 cooled 6 melts of about 100 atoms (starting temperature 3000 to 3400 K) at 33 to 110 K/ps, with its pressure corrected to DFT's, to 45% of their starting temperature, and then to 300 K in a few ps. VASP, in r²SCAN at one k-point, without spin, then relaxed each glass's atoms and volume at 0 K. So fast a quench leaves more disorder than a real glass has, and the composition may really crystallise or unmix.", "cell": "Number 4 of 6. One cell's values scatter about the glass's.", "atoms_in_the_cell": {"Al": 14, "W": 48, "Zr": 38}, "structure": {"method": "A learned potential's quench, relaxed in r²SCAN by VASP.", "cubic_cell_side_angstrom": 12.315, "positions_angstrom": {"Al": [[0.44, 3.34, 4.22], [2.59, 0.92, 7.49], [4.33, 10.49, 11.46], [12.27, 10.02, 10.03], [12.15, 7.5, 2.85], [0.17, 4.03, 0.74], [3.04, 11.01, 3.23], [11.36, 4.06, 6.53], [0.99, 12.02, 1.41], [9.49, 7.31, 1.58], [10.66, 9.56, 7.98], [7.69, 5.9, 3.21], [3.99, 3.93, 4.32], [0.47, 10.19, 3.29]], "W": [[5.69, 11.77, 3.8], [0.35, 6.07, 5.27], [6.06, 0.27, 11.78], [4.93, 8.38, 7.31], [0.35, 2.94, 8.67], [0.61, 11.04, 7.64], [9.02, 4.63, 5.28], [6.8, 1.42, 8.82], [11.04, 2.68, 10.64], [5.52, 3.58, 9.64], [10.56, 5.44, 11.83], [0.91, 8.31, 7.98], [2.68, 7.24, 6.17], [6.84, 2.68, 0.1], [6.13, 10.95, 9.41], [4.72, 9.29, 4.79], [1.04, 0.47, 9.59], [10.94, 12.18, 8.95], [0.57, 5.75, 8.09], [6.86, 10.22, 5.94], [0.8, 0.54, 3.88], [4.83, 5.35, 6.89], [5.86, 5.45, 11.41], [4.33, 2.79, 11.96], [8.59, 11.51, 4.18], [7.18, 10.07, 11.59], [10.43, 4.77, 9.24], [0.69, 4.81, 10.54], [10.74, 11.85, 2.45], [2.72, 4.82, 12.21], [6.55, 6.18, 8.85], [9.6, 9.97, 10.46], [6.44, 4.26, 4.99], [9.01, 9.97, 1.0], [2.4, 8.26, 3.75], [10.24, 9.41, 3.26], [11.34, 7.45, 10.08], [9.89, 7.01, 4.42], [6.66, 7.18, 0.93], [9.14, 9.15, 5.77], [0.72, 6.59, 0.4], [1.54, 7.84, 10.67], [5.44, 1.83, 2.5], [8.32, 3.88, 10.52], [1.78, 11.21, 11.41], [8.19, 5.05, 0.68], [11.89, 1.86, 2.1], [2.84, 3.39, 9.29]], "Zr": [[5.25, 4.62, 1.82], [2.12, 4.01, 6.47], [3.07, 9.96, 8.95], [7.63, 12.29, 1.66], [7.64, 4.11, 7.61], [7.76, 8.86, 8.43], [10.65, 4.84, 2.76], [2.21, 9.34, 1.01], [2.51, 2.71, 2.14], [5.42, 8.14, 10.34], [1.51, 2.0, 11.71], [11.03, 11.4, 5.53], [12.08, 8.66, 5.54], [3.74, 0.2, 0.99], [8.49, 7.25, 10.96], [11.19, 12.14, 11.88], [0.09, 1.36, 6.46], [11.59, 9.13, 0.34], [7.4, 8.84, 3.3], [7.88, 3.0, 2.91], [10.16, 1.89, 4.44], [5.23, 9.77, 1.72], [9.69, 2.18, 7.95], [5.02, 11.78, 7.04], [10.12, 6.77, 7.35], [8.59, 0.6, 10.66], [3.38, 6.22, 9.18], [1.99, 5.59, 2.92], [2.32, 10.4, 5.8], [7.16, 7.0, 5.93], [4.02, 0.68, 9.97], [3.83, 7.16, 0.59], [9.67, 2.57, 0.66], [4.9, 6.76, 3.8], [7.12, 1.39, 5.48], [4.83, 2.55, 7.11], [8.51, 11.76, 7.57], [3.49, 1.13, 4.69]]}}, "density": {"method": "The volume that VASP's r²SCAN gave after the learned potential's quench.", "known_error": "Against 31 measured amorphous metals it was 3% high on average, and its root-mean-square error in a change was 9%.", "g_per_cm3": 11.3}, "resistivity": {"method": "Calculated by the Kubo–Greenwood formula, in r²SCAN without spin, by our plane-wave PAW DFT code, at 500 eV on a shifted 3×3×3 mesh. The formula's delta function is broadened to a half-width of 0.1 eV at 1/e of its height. The conductivity is averaged over the axes. The structure is VASP's relaxed one, with no thermal motion, so the temperature enters only by the Fermi function. Spin–orbit coupling, localisation beyond the cell, and a real sample's impurities, voids and surfaces are left out.", "known_error": "It narrowly missed our bar on 93 measured amorphous metals with under 40% of Mn, Fe and Co. It was about 10% low on average, and the root-mean-square error of the logarithm was 26% (32% among films), against 53% for one constant. By a split made afterwards, the 71 that are based on transition metals give 21% against 28%, with 83% of clearly different pairs in the right order, where our bar is 85%. All ten that measure over 300 µΩ cm came out at 0.4 to 0.7 of that. Only one of the 93 held nitrogen, and none was a boride or phosphide of an early transition metal.", "at_300_k_microohm_cm": 149.0, "at_other_broadenings_microohm_cm": {"0.05 eV": 148.0, "0.2 eV": 153.0, "0.4 eV": 151.0}, "notes_on_the_results": {"cautions": ["Among the checked alloys that were calculated at 100 to 200 µΩ cm, one constant did as well as this method (22%), so a small difference from another such alloy may not be real."]}}, "density_of_states": {"method": "Our sums over the same levels, in r²SCAN without spin, by our plane-wave PAW DFT code, each broadened by exp(−x²/s²) with s = 0.15 eV, and counting both spins.", "known_error": "It wasn't checked against measurements. A measured Sommerfeld coefficient is larger than the bare one, by the electrons' coupling to vibrations and spins.", "at_the_fermi_level_per_ev_and_atom": 0.79}, "run_times": ["r²SCAN ground state and Kubo–Greenwood sums in our DFT code (100 atoms): 276 s on 16 vCPUs (AMD EPYC)."]}